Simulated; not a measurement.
{"series": "MoSe₂ on one layer, parallel, on a common lattice", "what_changes": "the lower layer", "about": "These values are gathered from the members' own records, and the series may have further members that aren't given here. A pair of members is compared in the methods that have both. The methods disagree on it if two put it in opposite orders, each by more than any stated margin, and it's otherwise too close to tell if one is within that margin. Signs are counted likewise. A percentage is null where the mean size is within the margin. Agreement between methods doesn't show that they're right.", "quantities": [{"quantity": "the size of the change in the potential's step between the two hollow stackings, in mV", "methods_and_checks": ["Plane-wave PAW DFT in VASP, for free-standing layers with static nuclei, each in its method's own structure. Any values in HSE06 or the RPA are instead single points on the r²SCAN+rVV10 structures. Each layer's type of structure is assumed, and it may never have been made in that form. r²SCAN+rVV10's steps are 10% off measured ones in bilayers and 20% in thicker stacks, for BN and dichalcogenides. It puts MoS₂'s above those of WS₂, MoSe₂ and WSe₂, where the one study of all four puts it lowest. Barriers, binding energies and gaps weren't checked against measurements, and the one wall's width that was is 51% too large. "], "members": [{"member": "MoSe₂", "r²SCAN+rVV10": 96.3, "LDA": 139.3, "HSE06-D3(BJ)": 92.7}, {"member": "WSe₂", "r²SCAN+rVV10": 95.5, "LDA": 136.3, "HSE06-D3(BJ)": 90.9}], "agreement": {"margin": 1.0, "all methods": {"on_each_member's_sign": {"agree": 2, "disagree": 0}, "on_each_pair's_order": {"agree": 0, "disagree": 0, "too_close_to_tell": 1}}, "LDA against r²SCAN+rVV10": {"on_each_member's_sign": {"agree": 2, "disagree": 0}, "on_each_pair's_order": {"agree": 0, "disagree": 0, "too_close_to_tell": 1}, "mean_difference": 41.9, "mean_absolute_difference_as_percent_of_the_mean_size": 43.7, "mean_absolute_difference_in_changes_between_members_as_percent_of_their_mean_size": null}, "HSE06-D3(BJ) against r²SCAN+rVV10": {"on_each_member's_sign": {"agree": 2, "disagree": 0}, "on_each_pair's_order": {"agree": 0, "disagree": 0, "too_close_to_tell": 1}, "mean_difference": -4.1, "mean_absolute_difference_as_percent_of_the_mean_size": 4.3, "mean_absolute_difference_in_changes_between_members_as_percent_of_their_mean_size": null}}}, {"quantity": "the barrier to sliding out of the lower hollow, in meV per cell"}, {"quantity": "the binding energy, in meV/Å²"}, {"quantity": "the spacing in the lower hollow, in Å", "methods_and_checks": ["Plane-wave PAW DFT in VASP, for free-standing layers with static nuclei, each in its method's own structure. Any values in HSE06 or the RPA are instead single points on the r²SCAN+rVV10 structures. Each layer's type of structure is assumed, and it may never have been made in that form. r²SCAN+rVV10's steps are 10% off measured ones in bilayers and 20% in thicker stacks, for BN and dichalcogenides. It puts MoS₂'s above those of WS₂, MoSe₂ and WSe₂, where the one study of all four puts it lowest. Barriers, binding energies and gaps weren't checked against measurements, and the one wall's width that was is 51% too large. "], "members": [{"member": "MoSe₂", "r²SCAN+rVV10": 3.256, "LDA": 3.037}, {"member": "WSe₂", "r²SCAN+rVV10": 3.266, "LDA": 3.053}], "agreement": {"margin": 0.005, "all methods": {"on_each_member's_sign": {"agree": 2, "disagree": 0}, "on_each_pair's_order": {"agree": 1, "disagree": 0}}, "LDA against r²SCAN+rVV10": {"on_each_member's_sign": {"agree": 2, "disagree": 0}, "on_each_pair's_order": {"agree": 1, "disagree": 0}, "mean_difference": -0.216, "mean_absolute_difference_as_percent_of_the_mean_size": 6.6, "mean_absolute_difference_in_changes_between_members_as_percent_of_their_mean_size": 60.0}}}, {"quantity": "the gap in the hollow that is lower in r²SCAN+rVV10, in eV", "methods_and_checks": ["Plane-wave PAW DFT in VASP, for free-standing layers with static nuclei, each in its method's own structure. Any values in HSE06 or the RPA are instead single points on the r²SCAN+rVV10 structures. Each layer's type of structure is assumed, and it may never have been made in that form. r²SCAN+rVV10's steps are 10% off measured ones in bilayers and 20% in thicker stacks, for BN and dichalcogenides. It puts MoS₂'s above those of WS₂, MoSe₂ and WSe₂, where the one study of all four puts it lowest. Barriers, binding energies and gaps weren't checked against measurements, and the one wall's width that was is 51% too large. "], "members": [{"member": "MoSe₂", "r²SCAN+rVV10": 1.352, "LDA": 1.111, "HSE06": 1.753}, {"member": "WSe₂", "r²SCAN+rVV10": 1.332, "LDA": 1.202, "HSE06": 1.712}], "agreement": {"margin": 0.02, "all methods": {"on_each_member's_sign": {"agree": 2, "disagree": 0}, "on_each_pair's_order": {"agree": 0, "disagree": 1}}, "LDA against r²SCAN+rVV10": {"on_each_member's_sign": {"agree": 2, "disagree": 0}, "on_each_pair's_order": {"agree": 0, "disagree": 0, "too_close_to_tell": 1}, "mean_difference": -0.186, "mean_absolute_difference_as_percent_of_the_mean_size": 13.8, "mean_absolute_difference_in_changes_between_members_as_percent_of_their_mean_size": 555.0}, "HSE06 against r²SCAN+rVV10": {"on_each_member's_sign": {"agree": 2, "disagree": 0}, "on_each_pair's_order": {"agree": 0, "disagree": 0, "too_close_to_tell": 1}, "mean_difference": 0.39, "mean_absolute_difference_as_percent_of_the_mean_size": 29.1, "mean_absolute_difference_in_changes_between_members_as_percent_of_their_mean_size": 105.0}}}]}